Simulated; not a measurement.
{"formula": "Sr3Cu2Si4", "space_group": "C2/m", "property": "Bader charges", "method": {"name": "r²SCAN, with Bader's analysis of the density", "program": "our DFT code", "known_error": "In our tests on over 100 crystals, our DFT code's and VASP's mean charges of an element differed by 0.01 e in the median, and by about 0.3 e at most, in perchlorates, where our DFT code's match a calculation with all the electrons."}, "notes": ["A Bader charge is not an oxidation state: in a salt it's usually smaller, and in an alloy it also counts how the atoms share the space.", "Our own script averages the atoms' charges, and gives any maximum of the density on a bond between two like atoms of a non-metal or metalloid to those atoms.", "Electrons between the atoms, as in an electride, count as an atom's unless the density has a maximum there."], "structure": {"cell": {"a": 11.802, "b": 4.043, "c": 8.561, "beta": 94.62}, "sites": [["Sr", "2a", 0, 0, 0], ["Sr", "4i", 0.3347, 0, 0.3358], ["Cu", "4i", 0.3902, 0, 0.7209], ["Si", "4i", 0.0546, 0, 0.3888], ["Si", "4i", 0.2811, 0, 0.9368]], "relaxed_in": "r²SCAN", "starting_structure": "a calculated one from the Alexandria database"}, "values": {"mean_charges_e": {"Sr": 1.38, "Cu": -0.57, "Si": -0.75}, "mean_basin_volumes_Å3": {"Sr": 19.4, "Cu": 20.6, "Si": 26.0}}, "ground_state": {"method": "r²SCAN", "program": "our DFT code", "energy_above_hull_meV_per_atom": 17, "magnetic_order": "none"}, "run_times": {"this_property": ["Our DFT code, r²SCAN single point with Bader charges (9 atoms, 432 k-points): 9 s on 16 vCPUs (AMD EPYC)."]}}